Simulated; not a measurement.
{"formula": "NaLi3Ti2O6", "space_group": "C2/m", "property": "spin–orbit splittings at the band edges", "method": {"name": "r²SCAN with spin–orbit coupling", "program": "dft", "known_error": "In our tests on 11 semiconductors with no atom heavier than tellurium, r²SCAN's split-off energies were typically 5% under the measured ones (in Carrier and Wei, arXiv:cond-mat/0403409), while its gaps are usually too narrow, and its spin splittings have had only one test against measurement (Sakano et al., arXiv:1205.3005)."}, "notes": ["The bands, and so the gap, were made self-consistent with spin–orbit coupling, with no atom moved.", "The crystal has an inversion, which with time reversal keeps every level twofold, so no band's spins are split.", "Coordinates of k are in the reciprocal axes of the conventional cell.", "The remaining notes are on the crystal's structure and ground state.", "In a wide-gap oxide of Ti, V, Nb, Ta, Mo or W, the gap in r²SCAN is typically 0 to 15% below the measured edge of absorption, by our tests."], "structure": {"cell": {"a": 5.096, "b": 8.9, "c": 5.327, "beta": 110.77}, "sites": [["Na", "2a", 0, 0, 0], ["Li", "2d", 0, 0.5, 0.5], ["Li", "4g", 0, 0.3367, 0], ["Ti", "4h", 0, 0.1677, 0.5], ["O", "4i", 0.2307, 0, 0.7133], ["O", "8j", 0.2405, 0.1845, 0.28]], "relaxed_in": "r²SCAN", "starting_structure": "a calculated one from the Open Quantum Materials Database"}, "values": {"r²SCAN_gap_without_the_coupling_eV": 3.59, "r²SCAN_gap_with_the_coupling_eV": 3.59, "valence_top_at": "Γ", "conduction_bottom_at": "zone-boundary point k = (0.5, 0.5, −0.5)", "valence_spin_splitting_meV": 0, "valence_spin_splitting_coefficient_α_eV_Å": 0, "conduction_spin_splitting_meV": 0, "conduction_spin_splitting_coefficient_α_eV_Å": 0}, "ground_state": {"method": "r²SCAN", "program": "dft", "energy_above_hull_meV_per_atom": 19, "magnetic_order": "none"}, "notes_on_the_results": {"notes": ["Without the coupling, the valence edge at Γ has three levels within 269 meV. With it, the second pair of levels there lies 66 meV lower than the first, and the third 274 meV lower. The closest fit to one threefold level has a split-off energy of 42 meV. That doesn't count as a value, since unrelated levels can fit so small an energy by chance.", "Without the coupling, the conduction edge isn't a threefold level that lies clear of the other bands, so it gets no split-off energy."]}, "run_times": {"this_property": ["r²SCAN+SOC single point with band energies (12 atoms, 100 k-points, with a search for the band edges over many further k-points): 10 s on 16 vCPUs (Intel Xeon)."]}}